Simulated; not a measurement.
{"step": "RuH2(PF3)4* → RuH(PF3)4* + H*", "covered_by": "O*, 12 in the cell, or 7.5 a nm²", "face": "Ru(0001)", "about": "Part of a network of reactions for the thermal atomic layer deposition of Ru on itself. The slab was cut from the crystal at rev-vdW-DF2's lattice (a = 2.711, c = 4.276 Å), and is 6.4 Å thick, with its lowest 50% of atoms held. In rev-vdW-DF2's tests of this slab with Cl, CO and an adatom, a finer k-mesh than the energies' moved an energy of adsorption by up to 0.01 eV (0.5%), a wider cell (where the site was the same) by 0.01 eV (0.6%), and more held layers by 0.07 eV (3.3%), where the percentages are of those energies' mean size.", "method": "Plane-wave PAW DFT in our DFT code. rev-vdW-DF2 made the structures and vibrations, from starts that learned potentials proposed, and r²SCAN+rVV10, optB88-vdW and RPBE are single points on those structures. optB88-vdW is close kin to rev-vdW-DF2, so their agreement shows little. RPBE has no dispersion, so it binds large fragments too weakly, to the slab and to each other. A star marks what is adsorbed. Energies are electronic, with no zero-point energy unless they say so. PET-MAD ran with D3 dispersion. The slab is Ru100, with its lowest 50 atoms held, in a cell of 1.59 nm² by 25 Å, with a dipole correction. Its k-mesh is 2×2 shifted for structures and 3×3 shifted for energies, which are extrapolated from a Gaussian smearing of 0.2 eV. Each energy had a search for lower electronic states. rev-vdW-DF2's also tested for a magnet, and the other methods have spin only where it found one. In a bond or a structure the slab's atoms are marked (s) and the layer's (l), and z is from the slab's highest atom under the layer alone. Atoms count as bonded within 1.22 times the sum of their covalent radii plus 0.1 Å, and hollows of different stacking aren't told apart. Wavenumbers are with the slab held still, so by the reduced mass the stretch of a bond to one of its atoms is too low, by up to about half where that atom is much the lighter. The layer is held still too, so the stretch of a heavy atom's bond to one of its light atoms can be several times too low. The layer's copies are spectators, and whatever the equation names is added to them. Every structure has that same count, which stay whole on the slab but are arranged anew, and its energy is taken against the layer alone, as its own search arranged it, which needn't be the lowest way. What is added can squeeze the spectators into the rest of a small cell, which can cost more than on a wide face at this coverage. Only a metal atom that is added, bare or in a complex, may bond to spectators, and not if one of its ligands is their like. Any other bond to one counts as another species, and so as another step. Whether such a layer would form, or last at a process's temperature, isn't tested here. Each reactant and product is at its lowest found, in a cell of its own with the whole layer. But RuH2(PF3)4* was sought by landing the free molecule, so a lower form may lie behind a barrier. A path may pass through such a form, and the values still count from the given one.", "the_layer_alone_in_rev-vdW-DF2": {"copies_by_their_bonds": {"O to 3 Ru": 12}}, "search": "The learned potential PET-MAD began 18 scans and 40 guesses with the bonds half made, tried tops in 80 further arrangements of the spectators, and refined the lowest. DFT tried 1 of its lowest paths, and a lower one may exist. Moves between sites, of the spectators too, are taken to be faster than the step.", "known_errors": ["Against 15 barriers of small molecules on Ru, Rh, Ir and NiAl, derived from measurements (three are those of functionals that match molecular beams, one of them RPBE), the mean absolute error was 0.41 eV (46% of the mean size) in rev-vdW-DF2, 0.50 (55%) in r²SCAN+rVV10, 0.35 (39%) in optB88-vdW and 0.16 (18%) in RPBE. On average rev-vdW-DF2 put the 7 from the gas 0.56 eV (77%) too low, the 5 splittings on the surface 0.29 eV (31%) too low and the 3 recombinations 0.28 eV (22%) too high. In rev-vdW-DF2, 29 differences between them of over 0.2 eV (0.87 on average) were 58% off, and 86% had the right sign. So rev-vdW-DF2 missed our pass mark (0.2 eV and 25%, with differences under 50% off and 85% right in sign). RPBE met it. Trends between faces are barely tested. No measured case had a halogen, a precursor or a large ligand, or was on Mo or a silicide.", "In all 26 whole reactions that were checked against tabulated enthalpies (of metal halides, carbonyls and RuO₄), all four methods put the way from the gaseous precursor to the film too far uphill, by a mean 1.6 to 1.9 eV a molecule (47% to 57% of the mean size). Their spread doesn't show this error, and how it's shared among the steps is unknown.", "That check is of clean faces. Among spectators only two values were checked, water's binding among O on Ru and CO's barrier to burning among O on Rh (with 0.44 of a layer, against the measured 0.5), and the mean absolute error was 0.18 eV (20% of the mean size) in rev-vdW-DF2, 0.33 (37%) in r²SCAN+rVV10, 0.18 (21%) in optB88-vdW and 0.27 (30%) in RPBE. These are too few for a pass.", "A lower arrangement may exist. A fragment that is no step's reactant has seldom had such a start.", "Of 161 random states and tops on covered faces, a search twice as long from another seed found one lower by over 0.1 eV for 29 (18%), by 1.12 eV at most, and only a higher one for 25. It found one for 1 of the 2 that had none.", "In 14 random cases with no spin in the narrower cells, VASP's r²SCAN+rVV10 gave the saddles' heights over their two ends within 0.008 eV of this program's on average (1.0% of their mean size), and 0.04 eV at worst."], "outcome": "The top is a saddle that was converged on DFT's forces, with a negative curvature along its mode. DFT relaxations from its two sides gave the structures before and after it. Those could stop at 0.05 eV/Å, so either may be a shelf and no true minimum.", "top_above_the_reactants_eV": {"covered": {"rev-vdW-DF2": 0.53, "r²SCAN+rVV10": 0.55, "optB88-vdW": 0.54, "RPBE": 0.57, "range": "0.04 eV, 7% of their mean size (0.02 eV without RPBE)"}}, "top_above_the_free_molecule_eV": {"covered": {"rev-vdW-DF2": -0.53, "r²SCAN+rVV10": -1.23, "optB88-vdW": -0.61, "RPBE": 2.22, "range": "3.45 eV, 301% of their mean size (0.70 eV without RPBE)", "signs": "differ, but only by RPBE's"}, "clean": {"rev-vdW-DF2": -1.95, "r²SCAN+rVV10": -2.75, "optB88-vdW": -1.95, "RPBE": 0.7}}, "rise_of_the_top_from_the_clean_face_eV": {"rev-vdW-DF2": 1.42, "r²SCAN+rVV10": 1.52, "optB88-vdW": 1.34, "RPBE": 1.53, "range": "0.19 eV, 13% of their mean size (0.18 eV without RPBE)", "signs": "agree"}, "entrance": "PET-MAD pressed the molecule through the layer onto the slab and lifted it off in several ways, and DFT relaxed only the highest point of the lowest one or two, with the height of its centre held and springs that keep its bonds from stretching far, which can raise it. A point whose layer then moved by over 0.8 Å is passed over, so the easiest way in may be lower. It lay 3.7 Å from the slab, and at -0.24 eV against the free molecule in rev-vdW-DF2. So no clear barrier over the gas was seen, but the potential may hide one further in.", "rates": {"about": "By transition-state theory, at kT/h over the highest in free energy of the top and the two sides, with no tunnelling, diffusion or count of equivalent paths. Where two fragments meet, a constant is per site, and is to be multiplied by both coverages. The adsorbate's atoms vibrate harmonically on a rigid slab, with imaginary modes and those under 50 cm⁻¹ raised to that, which understates the entropy of what is loosely bound. They leave out the layer's own vibrations and the entropy of its arrangements. The products apart have no energy here, so no rise to them is counted.", "°C": [200, 300, 400], "forward": {"rev-vdW-DF2_zero_point_change_to_the_top_eV": 0.02, "rev-vdW-DF2_prefactor_over_the_top_at_300_°C_per_s": "6.3e+12", "log10_rate_constant_per_s": {"rev-vdW-DF2": [7.0, 8.0, 8.8], "r²SCAN+rVV10": [6.7, 7.8, 8.6], "optB88-vdW": [6.9, 7.9, 8.7], "RPBE": [6.5, 7.7, 8.4], "range": [0.5, 0.3, 0.4], "range_without_RPBE": [0.3, 0.2, 0.2]}}, "from_the_gas": {"about": "Of an ideal gas that is trapped at every collision, and then either leaves or takes this step, on 15 sites a nm². It assumes a free way to where the path begins, which may be a ready hole in the layer, so the real chance may be orders of magnitude lower.", "collisions_per_site_and_s_at_10_Pa": [3800.0, 3400.0, 3200.0], "log10_chance_per_collision_if_the_way_in_is_free": {"rev-vdW-DF2": [-1.6, -2.4, -3.0], "r²SCAN+rVV10": [0.0, 0.0, 0.0], "optB88-vdW": [-0.8, -1.8, -2.5], "RPBE": [-30.9, -26.7, -23.6], "range": [30.9, 26.7, 23.6], "range_without_RPBE": [1.6, 2.4, 3.0]}}}, "in_rev-vdW-DF2": {"apart": {"RuH2(PF3)4*": "Ru to 3 Ru; F to 1 Ru; P to 2 Ru; H to 1 Ru; H to 2 Ru"}, "along_the_path": {"before": {"eV_against_the_top_on_the_structures_mesh": -0.54, "parting_Ru1–H19_Å": 1.88, "bonded": "Ru to 3 Ru; F to 1 Ru; P to 2 Ru; H to 1 Ru; H to 2 Ru"}, "top": {"eV_against_the_top_on_the_structures_mesh": 0.0, "parting_Ru1–H19_Å": 2.73, "bonded": "Ru to 3 Ru; F to 1 Ru (×2); P to 2 Ru; H to 1 Ru; H to 2 Ru"}, "after": {"eV_against_the_top_on_the_structures_mesh": -0.23, "parting_Ru1–H19_Å": 3.3, "bonded": "Ru to 3 Ru; F to 1 Ru (×2); P to 2 Ru; H to 1 Ru; H to 2 Ru"}}, "at_the_top": {"bonds_to_the_slab_Å": {"Ru1–Ru(s)": [2.85, 2.86, 2.99], "F14–Ru(s)": [2.25], "P15–Ru(s)": [2.35, 2.95], "F16–Ru(s)": [2.4], "H18–Ru(s)": [1.77], "H19–Ru(s)": [1.66, 1.99]}, "own_bonds_Å": {"Ru1–P3": 2.25, "F2–P3": 1.56, "P3–F4": 1.57, "P3–F5": 1.57, "Ru1–P7": 2.27, "F6–P7": 1.57, "P7–F8": 1.59, "P7–F9": 1.56, "Ru1–P11": 2.28, "F10–P11": 1.56, "P11–F12": 1.57, "P11–F13": 1.57, "Ru1–P15": 2.45, "F14–P15": 1.72, "P15–F16": 1.62, "P15–F17": 1.62, "Ru1–H18": 1.77}, "bader_charge_e": -0.3, "bader_charges_e": {"Ru1": 0.1, "F2": -0.78, "P3": 2.48, "F4": -0.78, "F5": -0.78, "F6": -0.8, "P7": 2.38, "F8": -0.79, "F9": -0.79, "F10": -0.78, "P11": 2.44, "F12": -0.78, "F13": -0.78, "F14": -0.74, "P15": 1.97, "F16": -0.78, "F17": -0.78}, "work_function_eV": {"the_layer_alone": 6.06, "with_it": 5.73}, "wavenumbers_cm-1": "494i 31 37 45 52 61 69 78 81 83 95 99 110 123 124 164 173 180 190 194 198 202 212 218 231 265 272 296 318 327 347 358 370 374 386 396 421 474 478 483 498 516 704 708 784 788 817 819 847 853 857 870 879 886 1146 1372 1764", "to_the_nearest_spectators_Å": ["H19–O(l) 2.07", "H18–O(l) 2.69", "F9–O(l) 2.84"], "structure_Å": "Ru1 0.00 0.00 2.46; F2 -1.20 -2.77 3.91; P3 -0.09 -1.67 3.96; F4 1.17 -2.61 3.97; F5 -0.16 -1.35 5.49; F6 3.30 -0.68 2.85; P7 2.15 0.36 3.10; F8 2.23 0.33 4.69; F9 2.93 1.71 2.95; F10 0.53 2.93 3.95; P11 -0.49 1.75 3.84; F12 -0.66 1.44 5.36; F13 -1.81 2.58 3.61; F14 -4.01 0.47 2.08; P15 -2.44 -0.20 2.24; F16 -2.98 -1.73 2.23; F17 -2.73 -0.01 3.83; H18 0.72 -1.27 1.46; H19 -1.47 1.84 1.08; Ru(s) -0.21 -1.72 0.02; Ru(s) -1.62 0.48 0.15; Ru(s) 1.19 0.53 -0.08; Ru(s) -4.28 0.56 -0.16; Ru(s) -2.97 -1.80 -0.17; Ru(s) -0.23 2.94 -0.02; O(l) -1.59 3.90 1.18; O(l) 2.53 -3.25 1.16; O(l) 3.90 3.70 1.16"}}, "notes": ["In RPBE the reactant lies above the free molecule at this structure, so barriers and rates from that state mean little there."], "doubts": ["Some of these results are doubtful; see the notes after them."], "notes_on_the_results": {"doubts": ["In rev-vdW-DF2 2 of 7 starts of RuH2(PF3)4* didn't stay as they were. The lowest of those became RuH2(PF3)3* + PF3*, 0.04 eV below the given state, which may be short-lived.", "On PET-MAD 15 of 56 starts of RuH2(PF3)4* broke up, so it may split where it reaches the slab, as most of those starts put it in a ready hole in the layer. Its state is only the lowest that stayed whole."]}, "run_times": ["a search for a fragment's layers with the learned potential PET-MAD (137 atoms): 3,325 s on 16 vCPUs (AMD EPYC).", "anneals by molecular dynamics, and relaxations with a learned potential, and not DFT (112 atoms): 113 s on one shared H100.", "relaxations with a learned potential, and not DFT (112 atoms): 1 s on one shared H100.", "rev-vdW-DF2 relaxation of a slab in our DFT code, 4 runs (112 atoms): 83 to 99 s each on 16 vCPUs (AMD EPYC).", "rev-vdW-DF2 single point on a slab in our DFT code, with a search for lower electronic states, 4 runs (112 to 131 atoms): 46 to 1,031 s each on 16 vCPUs (AMD EPYC).", "a search for a fragment's poses with the learned potential PET-MAD (119 atoms): 2,589 s on 16 vCPUs (AMD EPYC).", "a search for a step's saddles with the learned potential PET-MAD, 2 runs (119 to 131 atoms): 1,999 to 2,018 s each on 16 vCPUs (AMD EPYC, Intel Xeon).", "a search for a fragment's poses among spectators with the learned potential PET-MAD (131 atoms): 2,131 s on 16 vCPUs (Intel Xeon).", "rev-vdW-DF2 search for a saddle and its ends in our DFT code, with the learned potential PET-MAD choosing the steps (131 atoms): 2,114 s on 16 vCPUs (Intel Xeon).", "r²SCAN+rVV10 single point on a slab in our DFT code, with a search for lower electronic states, 2 runs (112 to 131 atoms): 363 to 1,049 s each on 16 vCPUs (AMD EPYC, Intel Xeon).", "optB88-vdW single point on a slab in our DFT code, with a search for lower electronic states, 2 runs (112 to 131 atoms): 110 to 223 s each on 16 vCPUs (AMD EPYC, Intel Xeon).", "RPBE single point on a slab in our DFT code, with a search for lower electronic states, 2 runs (112 to 131 atoms): 75 to 174 s each on 16 vCPUs (AMD EPYC, Intel Xeon).", "rev-vdW-DF2 force constants of an adsorbate by finite differences in our DFT code, 4 runs (131 atoms): 1,110 to 3,931 s each on 16 vCPUs (AMD EPYC, Intel Xeon)."]}